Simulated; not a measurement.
{"formula": "Ni3V2O8", "space_group": "Cmce", "property": "relaxed structure and ground state", "method": {"name": "PBE0", "program": "dft", "in_general": "The crystal is relaxed with density functional theory in a plane-wave PAW code, using PBE0, a hybrid functional with a quarter of exact exchange, with spin. DFT starts from a learned potential's guess (PET-MAD or PET-OMat) where that lies near the starting structure, and from the starting structure too where the guess goes far. A few collinear magnetic orders are tried wherever a moment survives, and the relaxation keeps the starting symmetry unless such an order lowers it. All this is at 0 K, for perfectly ordered crystals, without zero-point energy, spin–orbit coupling, a Hubbard U or long-range dispersion forces. Here r²SCAN relaxes each crystal first and searches its magnetic orders. PBE0 then relaxes it again on a coarser k-mesh, and its energy is corrected to the usual mesh by the change that r²SCAN shows between the two. In HSE06, where we tested it, that leaves an error of about 2 meV per atom in an insulator, and up to 20 in a metal. Where both functionals give a crystal no moments and a gap of over 0.15 eV, and r²SCAN shows that the coarser mesh displaces its structure, that is corrected in the same way.", "caveats": ["Elemental Ni's magnetic order and energy are in doubt, since its d orbitals have several states. In our tests in HSE06, a ferromagnet of lower symmetry lay 0.05 eV per atom below the cubic one that was compared."]}, "notes": ["Elemental Ni's magnetic order and energy are in doubt, since its d orbitals have several states. In our tests in HSE06, a ferromagnet of lower symmetry lay 0.05 eV per atom below the cubic one that was compared."], "structure": {"cell": {"a": 5.926, "b": 11.38, "c": 8.229}, "sites": [["Ni", "4a", 0, 0, 0], ["Ni", "8e", 0.25, 0.1304, 0.25], ["V", "8f", 0, 0.1236, 0.6188], ["O", "8f", 0, -0.0007, 0.2457], ["O", "8f", 0, 0.2494, 0.2273], ["O", "16g", 0.2309, 0.1182, 0.5001]], "relaxed_in": "PBE0", "starting_structure": "a measured one from the Crystallography Open Database", "before_relaxation": {"space_group": "Cmce", "cell": {"a": 5.933, "b": 11.385, "c": 8.239}, "sites": [["Ni", "4a", 0, 0, 0], ["Ni", "8e", 0.25, 0.131, 0.25], ["V", "8f", 0, 0.124, 0.62], ["O", "8f", 0, 0.001, 0.241], ["O", "8f", 0, 0.249, 0.233], ["O", "16g", 0.237, 0.121, 0.495]]}}, "values": {"volume_Å3_per_atom": 10.67, "density_g_per_cm3": 4.86, "band_gap_eV": 4.82, "least_direct_gap_eV": 4.93, "magnetic_order": "ferrimagnetic", "net_spin_moment_μB_per_formula_unit": 2.0, "largest_atomic_spin_moment_μB": 1.7}, "measured": ["Measured at an unlisted temperature: a = 5.933 Å, b = 11.385 Å and c = 8.239 Å (Isasi, Journal of Alloys and Compounds 322, 89, 2001; COD 1526438). The relaxed volume is 0.3% smaller. In the measured cell, the relaxed fractional coordinates put every atom within 0.07 Å of its measured place."], "notes_on_the_results": {"notes": ["Relaxed Ni₃V₂O₈: space group Cmce, 26 atoms in the primitive cell, 10.67 Å³ per atom, 4.86 g/cm³", "Neighbours: Ni1 has 6 O (2 at 2.02 and 4 at 2.09 Å) [NiO₆ octahedron, angles 80 to 100°]. Ni2 has 6 O (2 at 2.02, 2 at 2.07 and 2 at 2.10 Å) [NiO₆ octahedron, angles 86 to 96°]. V has 4 O (2 at 1.68, 1 at 1.70 and 1 at 1.79 Å) [VO₄ tetrahedron]. O1 has 1 V at 1.79 Å and 3 Ni (1 at 2.02 and 2 at 2.10 Å). O2 has 1 V at 1.70 Å and 2 Ni at 2.02 Å. O3 has 1 V at 1.68 Å and 2 Ni at 2.07 and 2.09 Å. The shortest Ni–Ni distance is 2.94 Å, Ni–V 3.35 Å and V–V 3.43 Å.", "Formation energy: −2.057 eV per atom, from fcc Ni (space group Fm-3m, antiferromagnetic in the lowest state that our search found in PBE0, unlike the real metal), bcc V (space group Im-3m) and O₂ molecules.", "Magnetism: undecided, since the lowest states are too close to rank with confidence. One has opposed spins and no net moment, and the results here are for another, which is ferrimagnetic, with a net moment of 2.00 μB per formula unit (μ₀M = 0.168 T). That doubt is from r²SCAN's search. Spins are opposed in half of the Ni1–Ni2 pairs at 2.94 Å and in all of the Ni2–Ni2 pairs at 2.96 Å. The moments within atomic spheres, whose radii are about 0.4 of each atom's shortest bond and so grow with it, are Ni1 1.70; Ni2 ±1.70; O1 0.03; O3 0.04 and 0.00 μB. r²SCAN searched the magnetic orders from 19 collinear starts, and its best with opposed spins was then relaxed in PBE0, as were parallel spins. In PBE0 it lies 0.1 meV per Ni below them, which is too little to rank them. The order that can't be ranked against this one has a net moment. In r²SCAN itself, the best order with opposed spins lies 2.0 meV per Ni below parallel spins.", "r²SCAN had relaxed the crystal to 10.53 Å³ per atom.", "Band gap (PBE0): 4.82 eV, from the top of the valence bands at the zone-boundary point k = (0, 1, 0) in the majority spin to the bottom of the conduction bands at a point near k = (0.01, 0, 0.41) in the other. The least direct gap within one spin is 4.93 eV, at Γ. On this structure r²SCAN's gap is 2.17 eV, and its least direct gap within one spin is 2.22 eV. Here k is in the reciprocal axes of the conventional cell."]}, "run_times": {"this_calculation": ["The learned potential PET-OMat, first guess at the structure, which DFT may not use (26 atoms): 10 s on 4 vCPUs (AMD EPYC).", "r²SCAN single point, 20 runs: from 8 s (26 atoms, 24 k-points, light settings) to 1.7 min (26 atoms, 160 k-points, spin-polarised) on 4 vCPUs, summing to 9.3 min.", "r²SCAN single point (52 atoms, 12 k-points, spin-polarised, light settings): 3 s on one H100 GPU.", "r²SCAN single point, 6 runs (spin-polarised): from 3 s (26 atoms, 24 k-points, light settings) to 45 s (26 atoms, 160 k-points) on 16 vCPUs, summing to 99 s.", "r²SCAN relaxation (26 atoms, 45 k-points, spin-polarised, 6 steps): 68 s on 4 vCPUs (Intel Xeon Platinum 8375C).", "r²SCAN relaxation, 2 runs (26 atoms, 160 k-points, spin-polarised): 36 s (5 steps) and 37 s (4 steps) on 16 vCPUs (AMD EPYC).", "PBE0 single point, 2 runs (26 atoms, 32 k-points, spin-polarised): 57 to 89 s each on 16 vCPUs.", "PBEsol+U single point, 2 runs (26 atoms, 12 k-points, spin-polarised): 14 to 15 s each on 4 vCPUs (Intel Xeon Platinum 8259CL).", "PBE0 single point, 2 runs (26 atoms, 32 k-points, spin-polarised): 3.5 to 4.0 min each on 16 vCPUs (AMD EPYC).", "PBE0 relaxation, 2 runs (26 atoms, 32 k-points, spin-polarised, 6 steps): 3.9 to 4.1 min each on 16 vCPUs (AMD EPYC).", "r²SCAN single point with band energies, 3 runs (26 atoms, 160 k-points, spin-polarised): from 20 s (bands at 11 k-points) to 30 s (bands at 18 k-points) on 16 vCPUs (AMD EPYC), summing to 75 s.", "PBE0 single point with band energies (26 atoms, 24 k-points, bands at 3 k-points, spin-polarised): 1.8 min on 16 vCPUs (Intel Xeon).", "Together these used 7.1 vCPU-hours and 3 s of an H100."]}}